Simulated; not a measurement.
{"formula": "Cu2PS3", "space_group": "Imm2", "property": "Bader charges", "method": {"name": "r²SCAN, with Bader's analysis of the density", "program": "our DFT code", "known_error": "In our tests on over 100 crystals, our DFT code's and VASP's mean charges of an element differed by 0.01 e in the median, and by about 0.3 e at most, in perchlorates, where our DFT code's match a calculation with all the electrons."}, "notes": ["Sites are numbered by element in the order of the structure's list, and are given only where an element's atoms differ by 0.05 e or more.", "A Bader charge is not an oxidation state: in a salt it's usually smaller, and in an alloy it also counts how the atoms share the space.", "Our own script averages the atoms' charges, and gives any maximum of the density on a bond between two like atoms of a non-metal or metalloid to those atoms.", "Electrons between the atoms, as in an electride, count as an atom's unless the density has a maximum there."], "structure": {"cell": {"a": 4.031, "b": 10.712, "c": 4.815}, "sites": [["Cu", "4d", 0, 0.3368, 0], ["P", "2a", 0, 0, 0.0064], ["S", "2b", 0, 0.5, 0.3102], ["S", "4d", 0, 0.158, 0.2637]], "relaxed_in": "r²SCAN", "starting_structure": "a calculated one from the Alexandria database"}, "values": {"mean_charges_e": {"Cu": 0.56, "P": 0.93, "S": -0.68}, "charges_of_unlike_sites_e": {"S1": -0.56, "S2": -0.74}, "mean_basin_volumes_Å3": {"Cu": 13.4, "P": 13.6, "S": 21.2}}, "ground_state": {"method": "r²SCAN", "program": "our DFT code", "energy_above_hull_meV_per_atom": 73, "magnetic_order": "none"}, "run_times": {"this_property": ["Our DFT code, r²SCAN single point with Bader charges (6 atoms, 864 k-points): 29 s on 4 vCPUs (AMD EPYC)."]}}